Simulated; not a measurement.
{"formula": "BaBePuN3", "space_group": "P2_1/m", "property": "Bader charges", "method": {"name": "r²SCAN, with Bader's analysis of the density", "program": "our DFT code", "known_error": "In our tests on over 100 crystals, our DFT code's and VASP's mean charges of an element differed by 0.01 e in the median, and by about 0.3 e at most, in perchlorates, where our DFT code's match a calculation with all the electrons."}, "notes": ["Sites are numbered by element in the order of the structure's list, and are given only where an element's atoms differ by 0.05 e or more.", "A Bader charge is not an oxidation state: in a salt it's usually smaller, and in an alloy it also counts how the atoms share the space.", "Our own script averages the atoms' charges, and gives any maximum of the density on a bond between two like atoms of a non-metal or metalloid to those atoms.", "Electrons between the atoms, as in an electride, count as an atom's unless the density has a maximum there.", "The values leave out spin–orbit coupling.", "The remaining notes are on the crystal's structure and ground state.", "A partly filled 5f shell has several states in r²SCAN, and a calculation can end in one that is up to 0.1 eV per atom above the lowest, with another gap and another ranking of the magnetic orders. In our tests, r²SCAN's volumes for metals with moments on plutonium ran from 6% too small to 10% too large.", "The ground state's moments on plutonium are the spins alone, without the orbital moments that spin–orbit coupling brings. The real moments on plutonium, and their order, may be quite different, and in many such metals they vanish.", "DFT can miss strong correlation in the 5f bands of plutonium, so the real states at the Fermi level may be quite different.", "r²SCAN can give a metal moments that are too large, or that the real one lacks, and can choose the wrong order."], "caution": "The crystal's structure or ground state is in some doubt; see the notes after the results.", "structure": {"cell": {"a": 7.408, "b": 3.457, "c": 7.585, "beta": 107.8}, "sites": [["Ba", "2e", 0.2454, 0.25, 0.2004], ["Be", "2e", 0.6024, 0.25, 0.0681], ["Pu", "2e", 0.1646, 0.25, 0.6752], ["N", "2e", 0.4614, 0.25, 0.8469], ["N", "2e", 0.842, 0.25, 0.1331], ["N", "2e", 0.8583, 0.25, 0.535]], "relaxed_in": "r²SCAN", "starting_structure": "a calculated one from the Alexandria database"}, "values": {"mean_charges_e": {"Ba": 1.44, "Be": 1.7, "Pu": 2.11, "N": -1.75}, "charges_of_unlike_sites_e": {"N1": -2.04, "N2": -1.77, "N3": -1.44}, "mean_basin_volumes_Å3": {"Ba": 25.2, "Be": 1.6, "Pu": 16.1, "N": 16.5}}, "ground_state": {"method": "r²SCAN", "program": "our DFT code", "energy_above_hull_meV_per_atom": 35, "magnetic_order": "ferromagnetic", "kind_of_order_is_decided_in_this_method": false}, "notes_on_the_results": {"notes": ["The remaining notes are on the crystal's structure and ground state.", "The magnetic order is undecided, since the lowest states are too close to rank with confidence.", "The ground state's bands, in r²SCAN, touch or overlap only slightly, and that functional can close a real gap."]}, "run_times": {"this_property": ["Our DFT code, r²SCAN single point with Bader charges (12 atoms, 448 k-points, spin-polarised): 24 s on 16 vCPUs (AMD EPYC)."]}}